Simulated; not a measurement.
{"material": "amorphous B₅₉Si₄₁ oxide", "nominal_atomic_percent": {"B": 21.81, "O": 63.03, "Si": 15.16}, "how_its_cells_were_made": "The learned potential PET-MAD-S 1.6 cooled 6 melts of about 100 atoms (starting temperature 4100 to 4500 K) at 110 to 120 K/ps, with its pressure corrected to DFT's, to 45% of their starting temperature, and then to 300 K in a few ps. VASP, in r²SCAN+rVV10 without spin, then relaxed each glass's atoms and volume at 0 K. Springs kept the hot anions from pairing. So fast a quench leaves more disorder than a real glass has, and the composition may really crystallise or unmix.", "caution": "Some of these results are doubtful; see the notes after them.", "cell": "Number 3 of 6. One cell's values scatter about the glass's.", "atoms_in_the_cell": {"B": 22, "O": 65, "Si": 16}, "structure": {"method": "A learned potential's quench, last relaxed in r²SCAN+rVV10 by our DFT code.", "cubic_cell_side_angstrom": 11.229, "positions_angstrom": {"B": [[10.05, 9.22, 2.1], [0.19, 7.42, 0.35], [10.11, 5.14, 5.66], [6.19, 0.2, 10.53], [3.33, 3.08, 10.69], [10.93, 10.04, 6.21], [11.17, 1.51, 0.13], [2.24, 2.52, 4.9], [5.26, 1.0, 2.86], [3.38, 10.79, 1.78], [5.85, 7.37, 1.11], [1.26, 8.69, 4.93], [4.39, 1.9, 8.72], [8.33, 10.55, 9.48], [9.95, 5.59, 0.88], [1.51, 3.85, 0.76], [3.96, 0.74, 4.92], [8.24, 9.87, 3.42], [0.79, 6.29, 4.42], [9.82, 9.16, 10.9], [6.6, 8.0, 3.35], [9.59, 5.53, 9.52]], "O": [[1.54, 7.46, 0.19], [3.7, 2.13, 9.79], [9.4, 5.5, 10.86], [9.31, 6.15, 6.12], [10.95, 0.5, 3.07], [9.34, 9.38, 0.94], [6.38, 1.59, 2.36], [0.49, 7.59, 4.7], [8.38, 11.21, 3.63], [7.13, 9.27, 6.15], [8.52, 5.76, 8.71], [0.42, 0.3, 0.52], [11.06, 1.88, 10.06], [11.08, 2.0, 7.5], [11.12, 5.33, 4.76], [8.21, 2.59, 0.72], [0.95, 2.78, 5.23], [5.95, 3.8, 1.07], [5.96, 1.46, 11.01], [2.92, 3.41, 4.12], [4.6, 0.08, 2.06], [2.29, 2.78, 0.31], [5.15, 10.57, 10.23], [6.14, 7.46, 4.5], [2.81, 10.0, 7.3], [7.02, 9.31, 3.31], [9.38, 9.09, 3.26], [6.83, 6.77, 6.93], [5.32, 6.3, 0.45], [3.94, 4.29, 10.79], [9.59, 4.66, 1.82], [8.89, 8.15, 7.74], [9.48, 9.92, 9.85], [10.79, 6.61, 1.27], [0.63, 9.87, 5.21], [1.72, 0.64, 8.77], [0.13, 10.27, 7.48], [4.26, 10.67, 5.22], [5.0, 1.6, 7.7], [8.07, 10.66, 8.15], [2.23, 11.15, 2.45], [2.82, 1.36, 5.36], [4.7, 8.38, 6.52], [1.52, 9.1, 9.31], [4.83, 1.38, 4.08], [1.38, 4.11, 2.08], [9.94, 1.34, 5.33], [7.49, 11.04, 10.42], [9.91, 3.87, 6.11], [3.76, 8.19, 10.08], [10.81, 5.29, 8.94], [3.3, 9.87, 0.77], [10.77, 2.44, 1.05], [3.84, 4.96, 2.19], [0.98, 4.7, 11.06], [9.19, 2.45, 3.14], [6.55, 7.17, 2.26], [9.6, 9.96, 5.98], [0.21, 9.39, 2.06], [1.98, 5.94, 3.84], [2.61, 8.61, 5.01], [1.54, 3.5, 8.81], [10.66, 8.12, 10.67], [1.98, 6.31, 9.17], [5.66, 8.63, 0.63]], "Si": [[8.4, 6.65, 7.36], [1.08, 4.95, 9.46], [6.18, 7.96, 6.04], [4.77, 4.85, 0.87], [4.48, 9.32, 11.01], [9.6, 1.03, 3.79], [2.2, 7.77, 9.94], [0.8, 2.0, 8.78], [0.68, 10.96, 2.04], [1.56, 10.33, 8.24], [10.8, 2.52, 6.02], [3.59, 9.44, 6.02], [9.42, 3.07, 1.67], [8.45, 9.54, 7.04], [2.53, 4.61, 3.1], [6.63, 2.35, 0.96]]}}, "density": {"method": "The volume that VASP's r²SCAN+rVV10 gave after the learned potential's quench.", "known_error": "It was 4% from the measured density (root mean square) in 45 oxide glasses and dense films.", "g_per_cm3": 2.03}, "thermal_conductivity": {"method": "Calculated by the harmonic theory of Allen and Feldman, in r²SCAN+rVV10 without spin, by our plane-wave PAW DFT code. That relaxed the cell's atoms again at its volume, to 0.003 eV/Å, and found its force constants by perturbation theory, at 500 eV and Γ. They were interpolated to 4×4×4 wavevectors, with the long-ranged forces of the Born charges. A mode's diffusivity sums its couplings to the others by the heat flux, and we gave that sum's delta function a Gaussian's standard deviation of 1.8 meV, which is four spacings of the lower half of the modes. The modes have Bose–Einstein statistics, and the structure is frozen at every temperature. Anharmonicity, the long free paths of sound waves, any electrons' heat and a film's interfaces are left out.", "known_error": "It usually reads low, and it failed its check on films. For about 55 bulk oxide glasses at room temperature, it gave a median 0.8 of the measured value, and 0.65 to 1.1 for eight in ten. About a quarter of those were measured as diffusivities, which we multiplied by our own heat capacities. For 19 oxide and nitride films the median was 0.8 too, but that range was 0.5 to 1.6, and it predicted the changes between one laboratory's films no better than assuming none. In–Zn and In–Ga–Zn oxides read 0.45 to 0.75, and no oxide of Hf or Zr could be checked. Other temperatures are nearly unchecked, and the cold values can be much lower still, as Si₃N₄'s was at 100 K.", "at_300_k_w_per_m_k": 0.679, "along_x_y_and_z_at_300_k_w_per_m_k": [0.706, 0.757, 0.574], "by_temperature_w_per_m_k": {"100 K": 0.341, "150 K": 0.462, "200 K": 0.553, "250 K": 0.623, "300 K": 0.679, "400 K": 0.763, "500 K": 0.822, "600 K": 0.864}}, "dielectric_response": {"method": "Perturbation theory in r²SCAN+rVV10 by our DFT code, on a shifted 2×2×2 mesh, with the ions' part from the harmonic modes at Γ. One soft mode can dominate that part in a cell.", "known_error": "These weren't themselves checked against measurements. In 356 oxide cells both constants were a median 2% above those of a method in VASP, whose static constant erred by about 25% against measured oxides. That one was 1.6 to 1.8 times too high for five of nine films with much La or Zr, and only 0.4 to 0.6 of the four highest measured constants, those of Nb₂O₅, SrTa₂O₆, LaLuO₃ and a bismuth borate.", "electronic_dielectric_constant": 2.14, "static_dielectric_constant": 3.57, "mean_born_charges_e": {"B": 2.19, "O": -1.54, "Si": 3.26}}, "notes_on_the_results": {"caution": ["In this cell, as last relaxed in r²SCAN+rVV10 by our DFT code, boron has only two neighbours within 2 Å at 1 of 22 sites. The learned potential's fast quench often leaves such atoms, which a real glass needn't have. In r²SCAN+rVV10, cells with them typically have a harmonic mode at 1,800 to 2,100 cm⁻¹, which cells without them lack."]}, "run_times": ["r²SCAN+rVV10 relaxation, perturbation theory with a field and Allen–Feldman sums in our DFT code (103 atoms): 425 s on 16 vCPUs (AMD EPYC)."]}